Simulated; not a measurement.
{"formula": "BiAuO2", "space_group": "P2_1/m", "property": "large polarons", "method": {"name": "r²SCAN, by Fröhlich's model and Feynman's solution of it, from the band masses, the Born charges and the vibrations at Γ", "program": "dft", "known_error": "In our tests on six simple semiconductors and halides, the electrons' coupling lay within 20% of the value that follows from measurements in five (listed by Devreese, arXiv:cond-mat/0004497) and was half of it in CuCl (whose measured phonon we took from memory), and holes, edges of d or f bands and compounds of Pb, Bi or Po weren't tested."}, "notes": ["Spin–orbit coupling is left out. Where an edge is made of the levels of Bi or Au, other than s levels, it can change that carrier's mass severalfold, and the other values change with the mass.", "Masses are in electron masses, at the polar phonons' energy from each band edge, and α is the Fröhlich coupling. The model leaves out short-range forces, which can trap a carrier whatever its α.", "Here k is in the reciprocal vectors of the cell that is given.", "The remaining notes are on the crystal's structure and ground state.", "In our tests on compounds of Rh, Ir, Pd, Pt or Au with oxygen or a halogen, the gap in r²SCAN was typically 30 to 50% narrower than HSE06's, which may itself be too wide.", "With spin–orbit coupling a gap in r²SCAN is usually too narrow, so it needn't be nearer the real one than the gap without."], "caution": "Some of these results are doubtful; see the notes after them.", "values": {"electron_frohlich_coupling": 1.44, "electron_polaron_binding_meV": 45, "electron_polaron_mass_m_e": 0.45, "hole_frohlich_coupling": 2.52, "hole_polaron_binding_meV": 81, "hole_polaron_mass_m_e": 1.8, "mean_longitudinal_polar_phonon_meV": 31}, "structure": {"cell": {"a": 6.435, "b": 3.612, "c": 6.717, "beta": 116.11}, "sites": [["Bi", "2e", 0.0695, 0.25, 0.2657], ["Au", "2e", 0.4706, 0.25, 0.8115], ["O", "2e", 0.1215, 0.25, 0.6925], ["O", "2e", 0.8172, 0.25, 0.9171]], "relaxed_in": "r²SCAN", "starting_structure": "a calculated one from the Materials Project"}, "ground_state": {"method": "r²SCAN", "program": "dft", "energy_above_hull_meV_per_atom": 49, "magnetic_order": "none"}, "notes_on_the_results": {"notes": ["ε∞ is 6.70 and ε₀ is 26.8, and 1/ε∞ − 1/ε₀, as a mean over directions, is 0.107. The longitudinal polar modes that screen most lie between 10 and 75 meV. One mean stands for them only roughly.", "Electrons, at the zone-boundary point k = (0.5, 0, 0): the conductivity mass is 0.34, and α uses ⟨√m⟩² = 0.36. Summed over the polar modes, α is 1.44, and with a mean phonon of 31 meV the length √(ħ/2mω) is 18.3 Å. The polaron is bound by 45.5 meV, and its mass is 0.45. With the band's anisotropy, the coupling is taken to add to the polaron's mass as α = 1.59 would in a round band. By direction and band, the masses run from about 0.20 to 0.64 or more, so one mass stands for them only roughly.", "Holes, at a point near k = (0.49, 0.38, −0.48): the conductivity mass is 0.95, and α uses ⟨√m⟩² = 1.1. Summed over the polar modes, α is 2.52, and with a mean phonon of 31 meV the length √(ħ/2mω) is 10.5 Å. The polaron is bound by 80.8 meV, and its mass is 1.8. With the band's anisotropy, the coupling is taken to add to the polaron's mass as α = 3.05 would in a round band. By direction and band, the masses run from about 0.54 to 4.0 or more, so one mass stands for them only roughly.", "With so narrow a calculated gap, ε∞ and a light band's mass can be far off, and the polarons' values with them.", "The remaining notes are on the crystal's structure and ground state.", "Learned potentials relaxed some other structures of this formula and put them higher, and DFT didn't calculate them, so one may still be lower."]}, "run_times": {"this_property": ["r²SCAN DFPT Γ-point phonons, permittivity and Born charges with their ground state (8 atoms, 120 k-points, further k-points of its own for the field's response): 5 s on one H100 GPU.", "r²SCAN single point with band energies, 2 runs (8 atoms, 64 k-points): 7 s (bands at 1 k-point) and 20 s (bands at 105 k-points) on 4 vCPUs (Intel Xeon).", "r²SCAN single point with band energies (8 atoms, 64 k-points, bands at 393 k-points): 18 s on 16 vCPUs (Intel Xeon).", "Together these used 6.6 vCPU-minutes and 5 s of an H100."]}}